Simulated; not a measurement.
{"formula": "V6RhCu", "space_group": "Pm-3", "property": "Bader charges", "method": {"name": "r²SCAN, with Bader's analysis of the density", "program": "our DFT code", "known_error": "In our tests on over 100 crystals, our DFT code's and VASP's mean charges of an element differed by 0.01 e in the median, and by about 0.3 e at most, in perchlorates, where our DFT code's match a calculation with all the electrons."}, "notes": ["A Bader charge is not an oxidation state: in a salt it's usually smaller, and in an alloy it also counts how the atoms share the space.", "Our own script averages the atoms' charges, and gives any maximum of the density on a bond between two like atoms of a non-metal or metalloid to those atoms.", "Electrons between the atoms, as in an electride, count as an atom's unless the density has a maximum there."], "structure": {"cell": {"a": 4.712}, "sites": [["V", "6f", 0.2506, 0, 0.5], ["Rh", "1a", 0, 0, 0], ["Cu", "1b", 0.5, 0.5, 0.5]], "relaxed_in": "r²SCAN", "starting_structure": "a calculated one, made by putting other elements into a structure from the Materials Project or the Crystallography Open Database and relaxing it with the learned potential PET-OMat"}, "values": {"mean_charges_e": {"V": 0.56, "Rh": -2.05, "Cu": -1.28}, "mean_basin_volumes_Å3": {"V": 11.5, "Rh": 20.2, "Cu": 15.7}}, "ground_state": {"method": "r²SCAN", "program": "our DFT code", "energy_above_hull_meV_per_atom": 34, "magnetic_order": "none"}, "run_times": {"this_property": ["Our DFT code, r²SCAN single point with Bader charges (8 atoms, 864 k-points): 19 s on 4 vCPUs (AMD EPYC)."]}}